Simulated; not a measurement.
{"material": "amorphous As₃₁Ge₇Se₆₂", "family": "selector and phase-change alloys", "design": {"base": "Se", "second": "Ge", "second_percent": 7, "third": "As", "third_percent": 31, "fourth": null, "fourth_percent": 0}, "nominal_atomic_percent": {"As": 31.0, "Ge": 7.0, "Se": 62.0}, "method": "One cell of this glass, which learned potentials quenched from the melt and DFT then relaxed. One cell's values scatter about the glass's. The melts were cooled under a load, which was chosen to bring six trial glasses near their measured densities. So fast a quench leaves more disorder than a real glass has, and the composition may really crystallise or unmix. VASP then calculated the cells in r²SCAN+rVV10 at one k-point, without spin. A cell counts as relaxed if no force is over 0.15 eV/Å. A learned potential proposes how the ions follow a strain or a field, and directions in which it slides are pinned. That can leave one cell's modulus a fifth too high. The moduli are Voigt's averages, an upper bound. Neighbours are counted within 0.4 Å of the sum of their covalent radii but not across four-membered rings, and their means are over the atoms. The mean bond length averages each kind of bond's median. The formation energy is from the elements' crystals and molecules, whose runs had their own cutoff and k-meshes, with no correction. The electrons' responses are plain r²SCAN's. The spectrum is of independent electrons on a finer mesh, with the empty bands raised by HSE06's shift. Tauc's line is fitted where α is 100,000 to 400,000 per cm. The index is at 1550 nm, from that spectrum alone. The index leaves out the defects' absorption, below the Tauc gap or under 0.25 eV in r²SCAN. A nearly gapless cell's index can be a fifth from the others'.", "check_against_measurements": {"summary": "Against measurements on chalcogenide films and glasses, this method's mean error, and its root-mean-square error in a change, were: density 3% low and 4% (32 cases, and 1 with no value); Young's modulus 14% low and 20% (32 cases); index 7% high and 11% (18 cases); dielectric constant κ 4% high and 24% (8 cases, and 2 with no value); Tauc gap 22% low and 29% (27 cases). Over amorphous materials of all sorts, they were 1% high and 2% for 50 bond lengths, and 1% high and 13% for 53 coordination numbers. Between like materials the Tauc gap did no better than predicting no change. There were too few cases to judge dielectric constant κ. No formation energy or thermal conductivity was compared.", "properties": {"density": {"bar": "met", "least_change_taken_as_resolved": "10%"}, "Young's modulus": {"bar": "missed, with an error in a change of 20%, against a bar of 13% and 44% for predicting no change", "least_change_taken_as_resolved": "22%"}, "refractive index": {"bar": "missed, with an error in a change of 11%, against a bar of 3.5% and 22% for predicting no change", "least_change_taken_as_resolved": "13%"}, "mean bond length": {"bar": "missed, with an error in a change of 2.7% among films, against a bar of 2% and 22% for predicting no change", "least_change_taken_as_resolved": "4%"}, "mean coordination number": {"bar": "missed, with an error in a change of 13% (15% among films), against a bar of 10% and 69% for predicting no change", "least_change_taken_as_resolved": "17%"}}, "failed": {"Tauc gap, between like materials": "an error in a change of 29%, against a bar of 9% and 24% for predicting no change"}}, "atoms_in_the_cell": {"As": 32, "Ge": 7, "Se": 64}, "density_g_per_cm3": 4.253, "youngs_modulus_gpa": 13.067, "mean_coordination": 2.447, "mean_bond_length_angstrom": 2.415, "formation_energy_ev_per_atom": -0.062, "static_dielectric_constant": 10.246, "refractive_index": 2.725, "tauc_gap_ev": 1.514, "bulk_modulus_gpa": 11.063, "shear_modulus_gpa": 5.014, "electronic_dielectric_constant": 7.095, "hse06_gap_between_levels_at_gamma_ev": 1.25, "failures": [], "structure_from_the_learned_potential": {"cubic_cell_side_angstrom": 14.57, "positions_angstrom": {"As": [[6.262, 8.231, 0.994], [1.202, 4.437, 7.806], [3.145, 13.299, 9.794], [11.33, 8.577, 12.795], [13.372, 0.655, 6.458], [11.575, 12.756, 13.91], [5.336, 6.242, 12.957], [0.072, 0.143, 13.979], [0.151, 4.176, 13.943], [3.772, 11.302, 12.662], [1.8, 7.657, 7.485], [13.569, 12.721, 6.457], [8.067, 7.514, 4.144], [0.383, 11.718, 13.123], [1.269, 10.061, 5.418], [11.24, 2.979, 12.101], [5.667, 11.216, 6.508], [7.566, 14.072, 4.079], [8.979, 4.221, 1.271], [12.097, 7.61, 8.128], [10.041, 6.736, 7.072], [12.654, 6.408, 0.684], [5.465, 1.548, 2.242], [2.093, 7.077, 14.567], [11.44, 14.081, 3.422], [9.434, 10.079, 6.771], [3.573, 5.913, 10.008], [5.127, 4.438, 5.487], [9.641, 10.497, 10.915], [7.834, 2.327, 13.346], [7.964, 3.38, 3.399], [2.091, 2.396, 1.247]], "Ge": [[1.441, 1.137, 8.683], [6.497, 10.914, 3.205], [13.494, 7.208, 4.132], [2.574, 6.589, 2.999], [7.698, 12.876, 9.199], [10.705, 14.077, 10.703], [8.13, 4.253, 6.703]], "Se": [[13.868, 9.523, 4.019], [6.19, 5.006, 3.342], [3.59, 4.198, 8.249], [12.318, 0.451, 14.414], [9.515, 1.995, 0.456], [7.034, 7.906, 13.29], [13.301, 11.335, 0.274], [9.599, 10.204, 13.336], [10.103, 8.105, 10.741], [6.245, 10.666, 0.861], [6.852, 14.253, 1.723], [11.545, 6.748, 2.799], [3.47, 7.803, 12.733], [7.261, 0.124, 10.679], [8.442, 8.283, 8.008], [8.976, 3.741, 11.754], [2.267, 11.321, 14.543], [13.978, 5.65, 12.197], [0.952, 12.416, 5.098], [12.169, 4.853, 10.854], [8.852, 13.979, 12.232], [9.611, 0.733, 4.427], [10.649, 6.583, 13.923], [6.84, 4.043, 0.189], [3.874, 7.935, 8.719], [1.14, 1.177, 6.322], [0.399, 5.606, 3.108], [0.495, 2.135, 12.699], [4.791, 12.097, 4.353], [8.591, 11.928, 3.744], [2.464, 8.659, 1.833], [8.489, 7.72, 1.769], [3.914, 0.656, 3.9], [0.239, 3.002, 9.475], [2.267, 10.464, 10.842], [0.863, 0.394, 1.644], [5.936, 5.909, 10.636], [3.486, 5.403, 1.106], [3.64, 10.906, 7.515], [6.372, 13.466, 7.384], [3.73, 1.032, 9.164], [0.693, 6.371, 9.199], [13.089, 1.088, 4.123], [7.287, 10.775, 10.279], [12.703, 3.959, 0.665], [2.76, 2.689, 3.556], [0.524, 9.715, 7.714], [9.958, 9.026, 4.666], [3.623, 13.652, 12.138], [0.429, 9.563, 12.013], [6.067, 8.84, 4.274], [9.583, 4.433, 4.806], [6.755, 2.422, 6.395], [9.616, 4.829, 8.491], [3.652, 6.622, 5.027], [11.71, 9.9, 7.632], [13.269, 6.332, 6.318], [11.754, 12.265, 4.997], [12.295, 12.546, 11.613], [0.734, 13.695, 9.679], [10.008, 13.166, 8.623], [11.586, 1.603, 10.116], [6.463, 5.967, 6.803], [4.1, 1.479, 0.257]]}}, "structure_relaxed_by_dft": {"cubic_cell_side_angstrom": 14.593, "positions_angstrom": {"As": [[6.181, 8.305, 1.049], [1.297, 4.618, 7.489], [2.771, 13.356, 9.666], [11.109, 8.59, 13.174], [13.524, 0.641, 5.881], [11.665, 12.913, 14.124], [5.185, 6.306, 13.103], [0.091, 0.35, 13.202], [0.375, 4.463, 13.521], [3.614, 11.279, 12.495], [2.058, 7.994, 7.681], [13.715, 12.753, 6.226], [8.026, 7.46, 4.2], [0.329, 11.737, 13.428], [1.209, 9.953, 5.445], [11.289, 2.975, 12.087], [5.75, 11.228, 6.631], [7.776, 14.045, 4.018], [9.273, 4.962, 1.305], [12.114, 7.558, 8.16], [9.923, 6.762, 7.281], [12.747, 6.261, 0.753], [5.627, 1.473, 2.182], [2.024, 7.133, 0.236], [11.515, 13.924, 3.149], [9.441, 10.059, 6.84], [3.375, 5.793, 10.201], [4.98, 4.573, 5.517], [9.414, 10.641, 11.321], [8.125, 2.477, 13.894], [7.855, 3.091, 3.882], [2.45, 2.369, 0.563]], "Ge": [[1.232, 1.245, 8.375], [6.532, 10.943, 3.288], [13.524, 7.067, 4.273], [2.607, 6.6, 3.183], [7.539, 12.889, 9.499], [10.676, 14.055, 10.885], [8.206, 4.255, 6.792]], "Se": [[13.765, 9.38, 4.135], [6.174, 4.852, 3.442], [3.575, 4.236, 8.322], [12.523, 0.563, 14.322], [10.05, 2.688, 0.726], [6.832, 8.049, 13.32], [13.307, 11.453, 0.587], [9.441, 10.18, 13.749], [10.15, 8.307, 11.014], [6.21, 10.724, 0.943], [7.133, 14.261, 1.654], [11.643, 6.458, 2.887], [3.211, 7.751, 12.839], [7.199, 0.13, 10.985], [8.415, 8.397, 8.228], [8.943, 3.52, 11.865], [2.401, 11.164, 14.537], [13.637, 5.976, 12.116], [1.058, 12.269, 4.895], [12.139, 4.812, 10.705], [8.879, 14.066, 12.477], [9.868, 0.595, 4.398], [10.656, 6.117, 14.064], [7.189, 4.527, 0.268], [3.927, 7.932, 9.204], [1.289, 1.126, 5.985], [0.472, 5.547, 3.28], [0.391, 2.494, 12.138], [4.931, 12.21, 4.465], [8.692, 11.833, 3.795], [2.581, 8.703, 2.092], [8.45, 7.807, 1.804], [3.776, 0.455, 3.372], [14.526, 3.153, 8.85], [1.856, 10.515, 10.831], [1.382, 0.236, 0.628], [5.785, 5.736, 10.853], [3.503, 5.464, 1.277], [3.705, 10.729, 7.505], [6.161, 13.466, 7.71], [3.441, 1.09, 9.18], [0.768, 6.418, 9.024], [13.419, 0.71, 3.475], [7.092, 10.805, 10.6], [13.316, 3.891, 0.594], [2.7, 2.518, 2.971], [0.474, 9.846, 7.779], [9.951, 8.899, 4.772], [3.327, 13.642, 11.994], [0.153, 9.671, 12.195], [6.067, 8.861, 4.339], [9.623, 4.444, 4.888], [7.143, 2.225, 6.067], [9.519, 4.838, 8.706], [3.622, 6.587, 5.299], [11.758, 9.835, 7.575], [13.02, 6.09, 6.367], [11.876, 12.2, 4.825], [12.227, 12.452, 11.809], [0.367, 13.934, 9.475], [9.877, 13.03, 8.888], [11.564, 1.522, 10.136], [6.451, 5.844, 6.977], [4.697, 1.725, 14.535]]}}, "run_times": ["melt and quench on a learned NEP in LAMMPS, and an anneal on PET-MAD-S 1.6, 6 runs (97 to 103 atoms): 962 to 1,204 s each on 4 vCPUs (AMD EPYC).", "r²SCAN+rVV10 relaxation in VASP, 6 runs (97 to 103 atoms): 338 to 2,059 s each on 16 vCPUs (AMD EPYC, Intel Xeon).", "r²SCAN response to a field in VASP, 3 runs (97 to 103 atoms): 1,924 to 2,221 s each on 16 vCPUs (AMD EPYC).", "r²SCAN+rVV10 force constants in VASP, 3 runs (97 to 103 atoms): 623 to 810 s each on 16 vCPUs (AMD EPYC).", "r²SCAN+rVV10 elastic constants in VASP, 6 runs (97 to 103 atoms): 847 to 1,156 s each on 16 vCPUs (AMD EPYC, Intel Xeon).", "HSE06 levels in VASP, 4 runs (97 to 103 atoms): 161 to 304 s each on 16 vCPUs (AMD EPYC, Intel Xeon).", "r²SCAN optical spectrum in VASP, 4 runs (97 to 103 atoms): 365 to 604 s each on 16 vCPUs (AMD EPYC, Intel Xeon).", "r²SCAN response to a field in VASP, with no result: 161 s on 16 vCPUs (AMD EPYC)."]}